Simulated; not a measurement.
{"formula": "Ba4GaN", "space_group": "C2/m", "property": "Bader charges", "method": {"name": "r²SCAN+rVV10, with Bader's analysis of the density", "program": "our DFT code", "known_error": "In our tests on over 100 crystals, our DFT code's and VASP's mean charges of an element differed by 0.01 e in the median, and by about 0.3 e at most, in perchlorates, where our DFT code's match a calculation with all the electrons."}, "notes": ["Sites are numbered by element in the order of the structure's list, and are given only where an element's atoms differ by 0.05 e or more.", "A Bader charge is not an oxidation state: in a salt it's usually smaller, and in an alloy it also counts how the atoms share the space.", "Our own script averages the atoms' charges, and gives any maximum of the density on a bond between two like atoms of a non-metal or metalloid to those atoms.", "Electrons between the atoms, as in an electride, count as an atom's unless the density has a maximum there."], "caution": "The crystal's structure or ground state is in some doubt; see the notes after the results.", "values": {"mean_charges_e": {"Ba": 0.83, "Ga": -1.46, "N": -1.85}, "charges_of_unlike_sites_e": {"Ba1": 0.76, "Ba2": 0.99, "Ba3": 0.59, "Ba4": 0.97}, "mean_basin_volumes_Å3": {"Ba": 39.9, "Ga": 43.7, "N": 20.1}}, "structure": {"cell": {"a": 14.943, "b": 5.71, "c": 11.569, "beta": 115.16}, "sites": [["Ba", "4i", 0.0014, 0, 0.1968], ["Ba", "4i", 0.3741, 0, 0.2774], ["Ba", "4i", 0.3647, 0, 0.9343], ["Ba", "4i", 0.3418, 0, 0.5955], ["Ga", "4i", 0.0905, 0, 0.5354], ["N", "4i", 0.4966, 0, 0.8253]], "relaxed_in": "r²SCAN+rVV10", "starting_structure": "a calculated one from the Alexandria database"}, "ground_state": {"method": "r²SCAN+rVV10", "program": "our DFT code", "energy_above_hull_meV_per_atom": 40, "magnetic_order": "none", "kind_of_order_is_decided_in_this_method": false}, "notes_on_the_results": {"notes": ["The remaining notes are on the crystal's structure and ground state.", "The crystal's relaxation moved far from the starting structure.", "The crystal's strongest bonds, judged by their lengths, formed layers before its relaxation, and now form a three-dimensional network.", "A rougher run with a net moment of 2 μB held in the primitive cell lay 6.8 meV per atom lower, so a state with moments probably lies lower."]}, "run_times": {"this_property": ["Our DFT code, r²SCAN+rVV10 single point with Bader charges (12 atoms, 240 k-points): 30 s on 16 vCPUs (AMD EPYC)."]}}